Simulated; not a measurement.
{"formula": "FeTa3S6", "space_group": "P6_322", "property": "vacancy", "of": {"defect": "S vacancy", "charge": 0}, "method": {"name": "r²SCAN supercell, relaxed in a fixed cell", "program": "dft", "known_error": "In 25 pure metals the vacancy's energy was 0.3 eV from the measured one on average and up to 1.1 eV off; no alloy or metallic compound was checked, and of magnetic compounds only two oxides, whose O vacancies were 0.3 and 0.9 eV too high."}, "notes": ["It is in an antiferromagnetic supercell of 80 atoms that repeats every 11.5 Å.", "In the compound the chemical potential of S is at most its element's, and wherever it is lower, the vacancy costs less by as much.", "The values leave out spin–orbit coupling.", "The remaining notes are on the crystal's structure and ground state.", "Without a U, r²SCAN can turn an insulating sulfide or selenide with moments into a metal, as r²SCAN did GaV₄S₈ in our tests, though most such metals had no gap in HSE06 either.", "r²SCAN can give a metal moments that are too large, or that the real one lacks, and can choose the wrong order."], "caution": "The crystal's structure or ground state is in some doubt; see the notes after the results.", "values": {"formation_energy_with_its_atom_put_in_its_element_eV": 3.73, "the_same_with_no_atom_moved_eV": 3.89, "element_as": "orthorhombic S₈ (space group Fddd)", "change_of_net_moment_muB": 0.5}, "structure": {"cell": {"a": 5.769, "c": 12.318}, "sites": [["Fe", "2c", "1/3", "2/3", 0.25], ["Ta", "2a", 0, 0, 0], ["Ta", "4f", "1/3", "2/3", 0.5018], ["S", "12i", 0, 0.3324, 0.3732]], "relaxed_in": "r²SCAN", "starting_structure": "a calculated one from the Materials Project"}, "ground_state": {"method": "r²SCAN", "program": "dft", "energy_above_hull_meV_per_atom": 0, "magnetic_order": "antiferromagnetic"}, "notes_on_the_results": {"notes": ["A magnetic order or a slight distortion makes its S atoms unlike, and this is the cheapest that was calculated.", "Relaxing moves the nearest atoms: 1 Fe by 0.01 Å outwards; 3 Ta by 0.04 Å inwards on average.", "A learned potential (PET-OMat) gave DFT its first guesses, and found no other low minimum by pushing the atoms around this vacancy. Also relaxed: another S, 0.02 eV higher (its largest move is S's 0.07 Å); a third S, 0.04 eV higher (its largest move is Ta's 0.07 Å).", "The remaining notes are on the crystal's structure and ground state.", "A non-collinear magnetic order, of which none was calculated, is likely to be lower.", "In its magnetic order, a distortion shifts atoms by up to 0.01 Å, which is averaged out in the structure that is given."]}, "run_times": {"this_property": ["The learned potential PET-OMat, relaxations of a supercell with a vacancy (79 atoms, 3 defect positions): 86 s on 16 vCPUs (Intel Xeon).", "r²SCAN relaxation in a fixed cell, 4 runs (3×3×3 k-mesh, spin-polarised): from 7.6 min (80 atoms, 4 steps) to 13 min (79 atoms, 5 steps) on 16 vCPUs (AMD EPYC), summing to 38 min.", "r²SCAN single point, 7 runs (spin-polarised): from 35 s (40 atoms, 54 k-points) to 37 min (79 atoms, 5×5×5 k-mesh) on 16 vCPUs (AMD EPYC), summing to 95 min.", "r²SCAN single point (79 atoms, 5×5×5 k-mesh, spin-polarised): 19 min on 32 vCPUs (AMD EPYC).", "Together these used 46 vCPU-hours.", "Its runs, timed or not, include those on the perfect crystal, but not any shared ones behind its element's energy."]}}